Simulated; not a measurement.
{"formula": "TaFeRu2", "space_group": "Fm-3m", "property": "magnetic moments under pressure", "method": {"name": "r²SCAN, from cells of slightly less and more volume with the shape and atoms relaxed, at 0 K", "program": "dft", "known_error": "In our tests of r²SCAN on three strongly magnetic metals, the net moment's fall with pressure was within 12% of the measured one in two of them, but three times too small in YFe₂, and in 29 crystals whose d ln m/d ln V was 1 or more, another meta-GGA found no magnetic order in half, and typically differed by a factor of two in the rest."}, "notes": ["The values leave out spin–orbit coupling.", "The remaining notes are on the crystal's structure and ground state.", "The magnetic orders were compared without spin–orbit coupling, which is strong on Ru, and can change which is lowest.", "r²SCAN can give a metal moments that are too large, or that the real one lacks, and can choose the wrong order."], "values": {"log_moment_slope_with_log_volume": 0.45, "hydrostatic_bulk_modulus_GPa": 253}, "structure": {"cell": {"a": 6.149}, "sites": [["Ta", "4a", 0, 0, 0], ["Fe", "4b", 0.5, 0.5, 0.5], ["Ru", "8c", 0.25, 0.25, 0.25]], "relaxed_in": "r²SCAN", "starting_structure": "a calculated one from the Open Quantum Materials Database"}, "ground_state": {"method": "r²SCAN", "program": "dft", "energy_above_hull_meV_per_atom": 0, "magnetic_order": "ferromagnetic"}, "notes_on_the_results": {"notes": ["With 2% less and more volume (steps of 0.02 in ln V), and the shape and atoms relaxed, in the same magnetic order, the pressure changes by +5.28 and −4.83 GPa, which is a bulk modulus of 253 GPa.", "The integral of the spin density's size, which is 1.30 μB per atom, changes by −0.86% when squeezed and by +0.93% when stretched, so d ln m/d ln V is 0.45. The net moment changes by −0.015 and +0.015 μB per formula unit."]}, "run_times": {"this_property": ["r²SCAN relaxation in a fixed cell, 3 runs (4 atoms, 15×15×15 k-mesh, spin-polarised, 1 step): 6 to 9 s each on 16 vCPUs (AMD EPYC), summing to 21 s."]}}